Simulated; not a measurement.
{"formula": "Ba3MgNb2O9", "space_group": "P-3m1", "property": "relaxed structure and ground state", "method": {"name": "r²SCAN+D3", "program": "dft", "in_general": "The crystal is relaxed with density functional theory in a plane-wave PAW code, using r²SCAN+D3, with spin. That is r²SCAN, a meta-GGA functional, with the D3(BJ) correction for dispersion forces. DFT starts from a learned potential's guess (PET-MAD or PET-OMat) where that lies near the starting structure, and from the starting structure too where the guess goes far. A few collinear magnetic orders are tried wherever a moment survives, and the relaxation keeps the starting symmetry unless such an order lowers it. All this is at 0 K, for perfectly ordered crystals, without zero-point energy, spin–orbit coupling or a Hubbard U. D3 adds an attraction between pairs of atoms, whose strength goes by their elements and their numbers of neighbours. It is used with Becke–Johnson damping and without its three-body term. D4 has one, but its pair terms differ too, since they depend on charges and have other fitted numbers. In the binding between layers, chains or molecules, that difference outweighed the triples in about half of 38 crystals that we compared. For some elements the pairs' strength can change abruptly with the number of neighbours, which put steps of up to 75 meV per atom in the energies of their measured crystals as we scaled the cells. Such steps turned up with Cr, Mn, Fe, Co, Ni, Ge, Mo, Tc, Ru, Pd, In, Sn, W, Re, Tl and Pb, though seldom with some of them."}, "values": {"volume_Å3_per_atom": 13.58, "density_g_per_cm3": 6.25, "formation_energy_eV_per_atom": -3.26, "band_gap_eV": 3.31, "least_direct_gap_eV": 3.52, "magnetic_order": "none"}, "structure": {"cell": {"a": 5.765, "c": 7.076}, "sites": [["Ba", "1a", 0, 0, 0], ["Ba", "2d", "1/3", "2/3", 0.3334], ["Mg", "1b", 0, 0, 0.5], ["Nb", "2d", "1/3", "2/3", 0.821], ["O", "3e", 0.5, 0, 0], ["O", "6i", 0.1715, 0.8285, 0.6741]], "relaxed_in": "r²SCAN+D3", "starting_structure": "a measured one from the Crystallography Open Database", "before_relaxation": {"space_group": "P-3m1", "cell": {"a": 5.775, "c": 7.088}, "sites": [["Ba", "1a", 0, 0, 0], ["Ba", "2d", "1/3", "2/3", 0.3319], ["Mg", "1b", 0, 0, 0.5], ["Nb", "2d", "1/3", "2/3", 0.8208], ["O", "3e", 0.5, 0, 0], ["O", "6i", 0.1706, 0.8294, 0.6743]]}}, "measured": ["Measured at an unlisted temperature: a = 5.775 Å and c = 7.088 Å (Lufaso, Chemistry of Materials, 2004; COD 4000398). The relaxed volume is 0.5% smaller. In the measured cell, the relaxed fractional coordinates put every atom within 0.02 Å of its measured place."], "notes_on_the_results": {"notes": ["Relaxed Ba₃MgNb₂O₉: space group P-3m1, 15 atoms in the primitive cell, 13.58 Å³ per atom, 6.25 g/cm³", "Neighbours: Ba1 has 12 O (6 at 2.87 and 6 at 2.88 Å) [BaO₁₂ cuboctahedron]. Ba2 has 12 O (6 at 2.88, 3 at 2.89 and 3 at 2.90 Å) [BaO₁₂ cuboctahedron]. Mg has 6 O at 2.11 Å [MgO₆ octahedron]. Nb has 6 O (3 at 1.92 and 3 at 2.09 Å) [NbO₆ octahedron, angles 87 to 93°]. O1 has 2 Nb at 2.09 Å (180° apart) and 4 Ba (2 at 2.88 and 2 at 2.89 Å). O2 has 1 Nb at 1.92 Å, 1 Mg at 2.11 Å and 4 Ba (1 at 2.87, 2 at 2.88 and 1 at 2.90 Å). The shortest Ba–Nb distance is 3.45 Å and Ba–Mg 3.53 Å.", "Formation energy: −3.260 eV per atom, from bcc Ba (space group Im-3m), hcp Mg (space group P6_3/mmc), bcc Nb (space group Im-3m) and O₂ molecules.", "Magnetism: no moments survive from a start with parallel spins.", "Band gap (r²SCAN+D3): 3.31 eV, indirect, from A to Γ. The least direct gap is 3.52 eV, at a point near k = (0, 0, 0.1). Here k is in the reciprocal axes of the conventional cell."]}, "run_times": {"this_calculation": ["r²SCAN+D3 single point, 2 runs (15 atoms): 13 s (4×4×4 k-mesh, spin-polarised) and 15 s (243 k-points) on 4 vCPUs (Intel Xeon).", "r²SCAN+D3 relaxation (15 atoms, 4×4×4 k-mesh, 6 steps): 15 s on 4 vCPUs (Intel Xeon).", "r²SCAN+D3 single point with band energies, 3 runs (15 atoms, 4×4×4 k-mesh): from 8 s (bands at 7 k-points) to 13 s (bands at 39 k-points) on 4 vCPUs (Intel Xeon), summing to 29 s.", "s-dftd3, D3 dispersion energies at several volumes (15 atoms): 1 s on 4 vCPUs (Intel Xeon).", "Together these used 4.9 vCPU-minutes."]}}